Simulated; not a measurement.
{"formula": "Y2Mo4O15", "space_group": "P2_1/c", "property": "point defect", "of": {"defect": "C on O's site", "site": ["O", "4e", 0.2557, 0.6352, 0.3843]}, "method": {"name": "r²SCAN supercell at one k-point, searched from several starting structures in PBEsol, relaxed in VASP, given its energies by single points in our DFT code, corrected for its size, and set against HSE06's band edges", "program": "VASP 6.6.1 for the supercells' structures, with our DFT code for their energies, our DFT code for the band edges and the permittivity, and pydefect 0.10.1 for the correction", "known_error": "Twenty-four acceptors' levels were 0.26 eV from measured ones on average, and mostly too deep; formation energies were 0.5 eV off for Schottky and Frenkel pairs, nearly all in halides, and a like calculation of neutral oxygen vacancies was 0.8 eV off. All those tests but the oxygen vacancies' had VASP's energies for the supercells, and not our DFT code's. The cells weren't relaxed again in our DFT code, which would usually change the energies only slightly. A capture's relaxation and emission peak are more sensitive to that."}, "notes": ["The remaining notes are on the crystal's structure and ground state.", "In a wide-gap oxide of Ti, V, Nb, Ta, Mo or W, the gap in r²SCAN is typically 0 to 15% below the measured edge of absorption, by our tests."], "caution": "Some of these results are doubtful; see the notes after them.", "values": {"host_band_gap_eV": 4.8, "stable_charges": [4, 2, 1, 0, -1, -2], "further_charges_may_be_stable": true, "transition_levels": [{"charges": "+4/+2", "above_valence_band_eV": null, "below_conduction_band_eV": null}, {"charges": "+2/+1", "above_valence_band_eV": 2.86, "below_conduction_band_eV": 1.94}, {"charges": "+1/0", "above_valence_band_eV": 3.25, "below_conduction_band_eV": 1.55}, {"charges": "0/-1", "above_valence_band_eV": 3.98, "below_conduction_band_eV": 0.82}, {"charges": "-1/-2", "above_valence_band_eV": 4.0, "below_conduction_band_eV": 0.8}], "formation_energy_with_fermi_level_at_valence_band_top_eV": {"+4": null, "+3": -1.76, "+2": null, "+1": 3.31, "0": 6.55, "-1": 10.53, "-2": 14.53}, "formation_energy_with_fermi_level_in_mid_gap_eV": 5.25, "growth_for_these_energies": {"favours_the_defect": "most", "chemical_potentials_from_elements_at_0_K_eV": {"C": -0.89, "O": -1.67}, "in_equilibrium_with": ["solid Y₂Mo₃O₁₂ (structure by analogy)", "solid Mo₄O₁₁ from OQMD", "solid Y₂(CO₃)₃ (structure by analogy)"]}, "unpaired_electrons": {"+4": 0, "+2": null, "+1": 1, "0": 0, "-1": 1, "-2": 0}}, "structure": {"cell": {"a": 6.818, "b": 9.605, "c": 10.587, "beta": 105.27}, "sites": [["Y", "4e", 0.2892, 0.0231, 0.7246], ["Mo", "4e", 0.1196, 0.0962, 0.1551], ["Mo", "4e", 0.4195, 0.7435, 0.9893], ["O", "2a", 0, 0, 0], ["O", "4e", 0.0523, 0.0292, 0.2914], ["O", "4e", 0.1108, 0.2227, 0.6461], ["O", "4e", 0.2557, 0.6352, 0.3843], ["O", "4e", 0.2814, 0.6529, 0.0821], ["O", "4e", 0.3767, 0.0567, 0.1812], ["O", "4e", 0.3802, 0.168, 0.9006], ["O", "4e", 0.4791, 0.1266, 0.6039]], "relaxed_in": "r²SCAN", "starting_structure": "a measured one from the Crystallography Open Database"}, "ground_state": {"method": "r²SCAN", "program": "our DFT code", "energy_above_hull_meV_per_atom": 0, "magnetic_order": "none"}, "notes_on_the_results": {"notes": ["Charges from +4 to −2 were calculated, in a supercell of 84 atoms whose images lie 11.0 Å apart. There, at one mean-value k-point, away from Γ, VASP relaxed 25 defect structures with PBEsol, and then, with r²SCAN, the best at each charge that the defect held. A relaxation stops, often at its first step in the second functional, once it is predicted to gain under 4 meV more in the first or 8 meV in the second, and that gain is counted. One that runs out of steps may have up to 50 meV left. The size correction (after Kumagai and Oba) uses a static permittivity of 8.0 to 9.1 by axis. Of three sites it is on the one that is lowest at a charge of −2, by 0.84 and 0.93 eV in PBEsol. Its other charges were started only there, and on another site its levels may differ. Of the eight sites that O has, only three were calculated.", "Aligned by the mean electrostatic potential, HSE06's valence-band top lies 0.69 eV below r²SCAN's, and its conduction-band bottom 0.35 eV above r²SCAN's, whose gap is 3.76 eV with the supercell's settings. Unless it is said below, a deep level stays put while those edges move, so its depth changes by that edge's shift.", "The formation energies and levels are from single points in our DFT code with r²SCAN, at the same k-point, on the structures that VASP relaxed: the perfect cell's and the defect's at charges of +4, +3, +2, +1, 0, −1 and −2. The elements' energies are our DFT code's too, as the chemical potentials are. The structures, the spins, the orbitals that decide which states count and the relaxation that follows a capture are VASP's. So are r²SCAN's own gap and band edges above, and the energy by which the perfect crystal traps a carrier, which therefore compares only roughly with the energies here.", "A charge between +4 and +2 may be stable too.", "At a charge of −2, it has 2 Mo at 1.84 to 2.04 Å and 1 Y at 2.41 Å, where O had 1 Mo at 1.79 Å and 1 Y at 2.33 Å, and lies 0.3 Å off the site. At a charge of −1, with one unpaired electron and 49% of the atoms' spin on one C, it has 2 Mo at 1.90 to 2.17 Å and 1 Y at 2.47 Å, where O had 1 Mo at 1.79 Å and 1 Y at 2.33 Å, and lies 0.3 Å off the site. At a charge of 0, it has 1 O at 1.39 Å and 1 Mo at 1.97 Å, where O had 1 Mo at 1.79 Å and 1 Y at 2.33 Å (of which 1 Y is now 3.15 Å away), and lies 1.1 Å off the site, and 3 O atoms have moved 0.6 to 0.8 Å off their sites. At a charge of +1, with one unpaired electron and 57% of the atoms' spin on one C and one O, it has 1 O at 1.32 Å, where O had 1 Mo at 1.79 Å and 1 Y at 2.33 Å (of which 1 Y is now 3.38 Å away and 1 Mo is now 2.04 Å away), and lies 1.1 Å off the site. At a charge of +2, it has 2 O at 1.36 to 1.41 Å, where O had 1 Mo at 1.79 Å and 1 Y at 2.33 Å (of which 1 Y is now 3.75 Å away and 1 Mo is now 2.21 Å away), and lies 1.5 Å off the site, and one Mo atom has moved 0.9 Å off its site.", "O₂ is taken as no richer than at 1000 K and 1 bar, and all else is at 0 K. With the Fermi level near enough to the valence-band top its energy is below zero, so it would form until it had pushed the Fermi level back.", "The size correction reaches 2.5 eV, so the energy at a charge of +4 and +3 is less sure. By this method, the last electron at a charge of −1 and −2 is bound hardly more deeply, if at all, than one that traps itself in the perfect crystal, which gains 0.68 eV with its self-interaction avoided. So it may belong or pass to the host, and those charges may not be stable. The charge −1 is stable by only 0.01 eV, which is within this method's error, so it may not be stable at all. Its structure at a charge of +4 isn't described here, and may differ by bonds that are broken or made. No charge more positive than +4 was calculated, though it may reach one, so a level may be missing, and the formation energy too high. Only the nearest neighbours are listed, so longer bonds may be left out. In such a compound of Mo, HSE06's gap may be too wide as well as too narrow, and the levels' depths err with it. The edges' error also passes into the formation energies of charged states, and of those with a shallow or localised carrier.", "At one or more charges, the potentials at the distant atoms, on which the correction for the supercell's size is aligned, disagree among themselves. So that correction is unusually uncertain there, and the values that it's likeliest to spoil aren't given.", "With two or more holes, this defect may have a lower structure than the search found, since the atoms around it can then bond or move in more ways than were tried. So the values that this is likeliest to change aren't given, and the others are for the structures that were found."]}, "run_times": {"this_property": ["Our DFT code, r²SCAN single point, 9 runs: from 26 s (84 atoms, 1 k-point, charged cell) to 3.1 min (84 atoms, 1 k-point, spin-polarised, charged cell) on 4 vCPUs (Intel Xeon), summing to 13 min.", "Our DFT code, HSE06 single point with band energies (42 atoms, 12 k-points, bands at 2 k-points): 2.4 min on 32 vCPUs (AMD EPYC).", "Our DFT code, r²SCAN single point with band energies (42 atoms, 36 k-points, bands at 4 k-points): 15 s on 16 vCPUs (AMD EPYC).", "Our DFT code, r²SCAN DFPT Γ-point phonons, permittivity and Born charges with their ground state (42 atoms, 20 k-points, further k-points of its own for the field's response): 2.8 min on 16 vCPUs (AMD EPYC).", "pydefect, finite-size charge corrections, 29 runs: 2 to 4 s each on 4 vCPUs (AMD EPYC), summing to 74 s.", "Its runs, timed or not, include those on the perfect crystal, and any on an element, but not those behind its hull of competing phases."]}}